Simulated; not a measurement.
{"formula": "Mg3Pt2Al", "space_group": "Fd-3m", "property": "plasma frequency and Fermi velocity", "method": {"name": "r²SCAN", "program": "The DFT code and BoltzTraP2 26.3.1", "known_error": "In our tests on 28 metals, its plasma frequencies missed the measured ones by 13% in the median and were mostly too high, most of all in the magnets Fe and FeSn, at 1.7 and 2.6 times the measured."}, "notes": ["BoltzTraP2 interpolated the bands from 328 irreducible k-points. The sums over the Fermi surface are at 300 K, without spin–orbit coupling. The plasma frequency is Drude's, unscreened. All electrons are taken to have one mean free path λ, which isn't calculated. Correlations that make electrons heavier are left out."], "structure": {"origin_choice": 2, "cell": {"a": 11.81}, "sites": [["Mg", "48f", 0.4271, 0.125, 0.125], ["Pt", "32e", 0.2154, 0.2154, 0.2154], ["Al", "16c", 0, 0, 0]], "relaxed_in": "r²SCAN", "starting_structure": "a measured one from the Crystallography Open Database"}, "values": {"plasma_frequency_eV": 4.2, "rms_fermi_velocity_1e5_m_per_s": 6.11, "resistivity_times_mean_free_path_1e-16_ohm_m2": 18.0}, "ground_state": {"method": "r²SCAN", "program": "dft", "energy_above_hull_meV_per_atom": 0, "magnetic_order": "none"}, "notes_on_the_results": {"notes": ["On their own k-mesh, these sums have 0.31 states per eV and atom at the Fermi level."]}, "run_times": {"this_property": ["r²SCAN single point with band energies, 9 runs (24 atoms, 5×5×5 k-mesh): from 8 s (bands at 29 k-points) to 45 s (bands at 320 k-points) on 16 vCPUs (AMD EPYC), summing to 4.2 min.", "BoltzTraP2, band interpolation and Boltzmann transport, 5 runs (24 atoms, 8 bands): from 4 s (16 irreducible k-points) to 8 s (328 irreducible k-points) on 4 vCPUs (Intel Xeon), summing to 27 s.", "Together these used 70 vCPU-minutes."]}}